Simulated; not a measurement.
{"material": "amorphous Al₀.₆Nb₀.₄O₁.₉ on 4H-SiC", "family": "amorphous insulators on GaN and silicon carbide", "design": {"channel": "4H-SiC", "host": "Al", "guest": "Nb", "share": 0.4, "nitrogen": 0}, "what": "one cell of amorphous Al₀.₆Nb₀.₄O₁.₉", "formula": "Al23Nb15O72", "method": "Quenched from the melt with the learned potential PET-MAD, which also gave the vibrations, and relaxed with its cell in r²SCAN (our DFT code). The gap with vibrations is from one snapshot, so its difference from the gap at rest is noisy. A gap is at Γ. It passes over one filled level for every 20 anions, and up to as many empty ones that are spread over fewer than ten atoms. The number of empty levels that are passed over is 4 in r²SCAN, 4 in HSE06, and in dielectric-dependent PBE0 4 at rest and 2 in the snapshot. So those four gaps may not all end on the same level. With 2 empty levels passed over in each, and the same filled ones, the gaps would be 3.56, 4.65, 5.82 and 5.58 eV. Our DFT code is version 0.2.0, and VASP is version 6.6.1, in our patched build r10. PET-MAD gives forces in two ways, as the gradient of its energy and by a quicker direct prediction, which needn't agree with it. This cell was quenched with the gradient, and the glasses in the method's own check against measurements with the direct forces. The optical permittivity is from r²SCAN in VASP.", "check_against_measurements": {"summary": "Barriers for holes were compared with 18 photoemission values from three groups, mostly of simple oxides on GaN. A change of insulator within one group's values was 0.63 eV off, against 1.03 eV for predicting no change, but among the metal oxides alone it was hardly better than predicting no change. Barriers for electrons failed the same check (1.6 eV off, no better than no change), and oxynitrides, the interface's own dipole and the other properties are unchecked.", "properties": {"barrier for holes": {"bar": "missed, with an error in a change of 0.63 eV, where 0.5 was allowed and predicting no change gives 1.03", "least_change_taken_as_resolved": "0.65 eV"}}, "failed": {"barrier for electrons": "an error in a change of 1.63 eV, against a bar of 0.50 and 1.60 for predicting no change"}}, "known_limit": "Against 12 measured cases on GaN and SiC, ten of this method's conduction edges were within about 0.8 eV, as often high as low. MgO's was about 3 eV too low, and that of an oxide of Al and Ti 1.5 eV too high. So a change in the barrier for electrons between insulators was no better than predicting none.", "caveats": ["By our own rule, a cell is partly crystallised if its cations' strongest Bragg peak is over half a perfect crystal's. Glassy ones have 0.15 to 0.4 of it, and some lie between.", "The hybrid's gaps of these glasses can miss those of real films by about 2 eV either way. Silica's is 9.9 eV against a measured 8.9 (Afanas'ev and Stesmans, 2000), and MgO's barriers on GaN are 2.3 eV for holes and 0.1 for electrons, against a measured 1.2 and 2.8 (Supardan and colleagues, 2019)."], "quench_ps": 14.1, "partly_crystallised": false, "density_g_cm3": 3.527, "optical_permittivity_zz": 3.406, "gap_ev": {"r2scan": 3.748, "hse06": 4.84, "dielectric_dependent_pbe0": 6.021, "dielectric_dependent_pbe0_with_vibrations": 5.579}, "cations": {"Al": {"anions_around": 4.391, "median_bond_angstrom": 1.799}, "Nb": {"anions_around": 5.867, "median_bond_angstrom": 1.974}}, "largest_force_left_ev_angstrom": 0.053, "structure_from_learned_potential": {"lattice_angstrom": [[11.479, 0.0, 0.0], [0.0, 11.479, 0.0], [0.0, 0.0, 11.479]], "sites_fractional": [["O", 0.1874, 0.0466, 0.3617], ["O", 0.4432, 0.592, 0.9972], ["O", 0.0198, 0.1813, 0.7803], ["O", 0.9652, 0.3652, 0.6379], ["O", 0.566, 0.996, 0.5323], ["Al", 0.8677, 0.7652, 0.4139], ["O", 0.1378, 0.2807, 0.9624], ["O", 0.2563, 0.487, 0.9271], ["O", 0.5415, 0.2046, 0.6278], ["Nb", 0.1054, 0.5585, 0.1894], ["O", 0.8941, 0.1755, 0.3263], ["Al", 0.7405, 0.5329, 0.7533], ["O", 0.0151, 0.5549, 0.0277], ["O", 0.5245, 0.1175, 0.1699], ["Al", 0.2056, 0.563, 0.4829], ["O", 0.1947, 0.7163, 0.899], ["Al", 0.1586, 0.266, 0.1298], ["Nb", 0.6739, 0.3412, 0.9809], ["Al", 0.6849, 0.2135, 0.5545], ["Al", 0.2527, 0.3393, 0.8715], ["Al", 0.4369, 0.1026, 0.5581], ["O", 0.7784, 0.4545, 0.0319], ["O", 0.9566, 0.0911, 0.9951], ["Al", 0.0425, 0.872, 0.5905], ["O", 0.2083, 0.4218, 0.1451], ["O", 0.0208, 0.0254, 0.5992], ["O", 0.8028, 0.9669, 0.0673], ["O", 0.012, 0.6976, 0.218], ["O", 0.1689, 0.6255, 0.3451], ["O", 0.6598, 0.1957, 0.4087], ["O", 0.2019, 0.3777, 0.7247], ["Al", 0.1479, 0.0117, 0.2227], ["O", 0.5137, 0.747, 0.5886], ["O", 0.8758, 0.6112, 0.4221], ["O", 0.4286, 0.1196, 0.4006], ["O", 0.4412, 0.8224, 0.8377], ["Nb", 0.0884, 0.1243, 0.9223], ["Nb", 0.9714, 0.178, 0.6226], ["Nb", 0.6487, 0.0614, 0.071], ["O", 0.6955, 0.3594, 0.5989], ["O", 0.0471, 0.5596, 0.7949], ["O", 0.5597, 0.7149, 0.3441], ["O", 0.3806, 0.6236, 0.7487], ["O", 0.5754, 0.9264, 0.0267], ["O", 0.6988, 0.5063, 0.2796], ["Nb", 0.8852, 0.1175, 0.1587], ["O", 0.3676, 0.9978, 0.6576], ["Al", 0.4435, 0.2037, 0.916], ["O", 0.0386, 0.8353, 0.0381], ["O", 0.2128, 0.6445, 0.1028], ["O", 0.18, 0.8589, 0.2188], ["O", 0.7171, 0.3953, 0.8217], ["O", 0.2414, 0.4182, 0.4818], ["Nb", 0.5509, 0.56, 0.3258], ["Al", 0.311, 0.0588, 0.7862], ["O", 0.1903, 0.8376, 0.6068], ["Nb", 0.5687, 0.0889, 0.3278], ["Al", 0.1056, 0.77, 0.322], ["Al", 0.8427, 0.5031, 0.3212], ["O", 0.9609, 0.79, 0.6848], ["O", 0.9986, 0.2533, 0.1592], ["O", 0.4047, 0.051, 0.9093], ["Al", 0.078, 0.4541, 0.6872], ["Nb", 0.3848, 0.459, 0.0737], ["O", 0.5947, 0.5422, 0.7034], ["Nb", 0.5676, 0.3686, 0.7015], ["O", 0.9891, 0.0006, 0.2049], ["O", 0.7315, 0.0869, 0.2227], ["O", 0.0692, 0.5491, 0.5624], ["Nb", 0.592, 0.8473, 0.4685], ["Al", 0.8615, 0.5776, 0.9979], ["O", 0.3251, 0.2145, 0.8041], ["O", 0.016, 0.8151, 0.442], ["Al", 0.9201, 0.4946, 0.5373], ["O", 0.065, 0.2283, 0.4813], ["O", 0.1776, 0.0125, 0.8446], ["O", 0.7685, 0.2169, 0.052], ["Al", 0.4615, 0.5894, 0.6122], ["Al", 0.1293, 0.5786, 0.9248], ["Nb", 0.3477, 0.8228, 0.5862], ["Al", 0.188, 0.7979, 0.0673], ["Al", 0.4392, 0.9142, 0.9626], ["Al", 0.9337, 0.6584, 0.7425], ["O", 0.4217, 0.5065, 0.2277], ["O", 0.841, 0.8256, 0.2769], ["O", 0.8149, 0.1534, 0.6074], ["O", 0.8454, 0.5679, 0.6485], ["Al", 0.2945, 0.3454, 0.6009], ["O", 0.321, 0.6473, 0.5412], ["O", 0.5922, 0.1677, 0.9548], ["Nb", 0.896, 0.8336, 0.1244], ["O", 0.5232, 0.5251, 0.4753], ["O", 0.2995, 0.1993, 0.5527], ["O", 0.422, 0.4216, 0.6421], ["O", 0.826, 0.6187, 0.8531], ["Al", 0.2102, 0.1795, 0.4234], ["O", 0.8843, 0.3916, 0.4252], ["O", 0.3556, 0.3026, 0.0054], ["O", 0.5475, 0.3937, 0.072], ["O", 0.5204, 0.33, 0.8552], ["Nb", 0.9971, 0.2935, 0.3332], ["O", 0.1652, 0.2655, 0.2953], ["O", 0.594, 0.9282, 0.3199], ["Nb", 0.3599, 0.6911, 0.8879], ["O", 0.7467, 0.815, 0.4948], ["O", 0.9741, 0.4584, 0.247], ["O", 0.1778, 0.1099, 0.1018], ["O", 0.331, 0.8356, 0.0297], ["O", 0.8206, 0.7037, 0.071], ["O", 0.3825, 0.8716, 0.4471]]}, "structure_after_r2scan": {"lattice_angstrom": [[11.313, 0.205, -0.004], [0.205, 11.298, 0.096], [-0.004, 0.096, 11.666]], "sites_fractional": [["O", 0.1836, 0.0392, 0.3642], ["O", 0.4467, 0.5807, 0.9834], ["O", 0.0173, 0.1757, 0.7759], ["O", 0.9651, 0.3675, 0.6373], ["O", 0.5622, 0.0076, 0.5186], ["Al", 0.8635, 0.7667, 0.4053], ["O", 0.1368, 0.2752, 0.9622], ["O", 0.2541, 0.4846, 0.9224], ["O", 0.5399, 0.2048, 0.633], ["Nb", 0.1038, 0.5546, 0.1809], ["O", 0.9, 0.1741, 0.3307], ["Al", 0.7369, 0.5346, 0.7504], ["O", 0.0156, 0.5604, 0.0208], ["O", 0.5156, 0.1379, 0.182], ["Al", 0.2054, 0.5568, 0.4771], ["O", 0.1974, 0.7196, 0.9055], ["Al", 0.1656, 0.2555, 0.1312], ["Nb", 0.6748, 0.3443, 0.9839], ["Al", 0.6807, 0.2183, 0.5521], ["Al", 0.2519, 0.3353, 0.8738], ["Al", 0.4348, 0.0993, 0.567], ["O", 0.7734, 0.4648, 0.026], ["O", 0.9584, 0.0964, 0.003], ["Al", 0.0353, 0.8708, 0.5779], ["O", 0.2074, 0.4142, 0.1403], ["O", 0.0223, 0.0253, 0.5916], ["O", 0.8017, 0.9782, 0.0738], ["O", 0.0124, 0.7009, 0.2113], ["O", 0.166, 0.6153, 0.3387], ["O", 0.6428, 0.2133, 0.4101], ["O", 0.1999, 0.3746, 0.7277], ["Al", 0.1525, 0.0054, 0.2256], ["O", 0.5174, 0.7431, 0.5768], ["O", 0.8718, 0.6108, 0.4178], ["O", 0.4041, 0.1348, 0.404], ["O", 0.4873, 0.8062, 0.8675], ["Nb", 0.0846, 0.1229, 0.918], ["Nb", 0.9743, 0.1799, 0.6165], ["Nb", 0.645, 0.0641, 0.0916], ["O", 0.6929, 0.362, 0.6043], ["O", 0.0455, 0.5679, 0.7874], ["O", 0.5516, 0.7164, 0.3405], ["O", 0.3711, 0.6692, 0.7314], ["O", 0.5737, 0.9246, 0.0676], ["O", 0.6956, 0.5036, 0.2789], ["Nb", 0.8863, 0.1206, 0.1666], ["O", 0.3759, 0.9853, 0.6688], ["Al", 0.4495, 0.1983, 0.9219], ["O", 0.0408, 0.839, 0.0366], ["O", 0.2225, 0.6363, 0.105], ["O", 0.1879, 0.85, 0.2157], ["O", 0.7165, 0.3963, 0.8212], ["O", 0.2474, 0.4101, 0.4837], ["Nb", 0.545, 0.5582, 0.3249], ["Al", 0.3197, 0.0522, 0.7947], ["O", 0.1837, 0.8345, 0.6032], ["Nb", 0.5548, 0.1014, 0.3362], ["Al", 0.1071, 0.7653, 0.3164], ["Al", 0.8417, 0.5007, 0.3203], ["O", 0.9481, 0.7957, 0.6714], ["O", 0.0059, 0.2497, 0.1651], ["O", 0.4199, 0.0421, 0.9121], ["Al", 0.0765, 0.4572, 0.685], ["Nb", 0.3802, 0.4576, 0.0727], ["O", 0.5866, 0.5452, 0.7058], ["Nb", 0.5669, 0.3672, 0.7083], ["O", 0.9907, 0.9935, 0.2083], ["O", 0.7298, 0.0915, 0.2358], ["O", 0.0687, 0.5493, 0.5579], ["Nb", 0.5825, 0.8484, 0.4582], ["Al", 0.8575, 0.5855, 0.9893], ["O", 0.331, 0.21, 0.8103], ["O", 0.0136, 0.8131, 0.4329], ["Al", 0.9174, 0.4962, 0.5338], ["O", 0.0742, 0.2284, 0.4815], ["O", 0.1864, 0.0073, 0.8534], ["O", 0.7704, 0.2284, 0.0682], ["Al", 0.4597, 0.5893, 0.6069], ["Al", 0.1283, 0.5832, 0.915], ["Nb", 0.3423, 0.8167, 0.5888], ["Al", 0.1913, 0.7934, 0.063], ["Al", 0.4566, 0.9071, 0.9773], ["Al", 0.9242, 0.6644, 0.7337], ["O", 0.4189, 0.5069, 0.2227], ["O", 0.8332, 0.8234, 0.2693], ["O", 0.817, 0.1567, 0.5964], ["O", 0.8393, 0.571, 0.6437], ["Al", 0.295, 0.3403, 0.6074], ["O", 0.3195, 0.644, 0.53], ["O", 0.6006, 0.1638, 0.9642], ["Nb", 0.8977, 0.8362, 0.1226], ["O", 0.5219, 0.5196, 0.4726], ["O", 0.2953, 0.1897, 0.5701], ["O", 0.4166, 0.4279, 0.6502], ["O", 0.8204, 0.6243, 0.8453], ["Al", 0.2343, 0.1692, 0.4198], ["O", 0.8884, 0.39, 0.4253], ["O", 0.3561, 0.2975, 0.009], ["O", 0.546, 0.3894, 0.0748], ["O", 0.522, 0.3275, 0.861], ["Nb", 0.0068, 0.289, 0.3356], ["O", 0.1778, 0.261, 0.2954], ["O", 0.5806, 0.9381, 0.3144], ["Nb", 0.3702, 0.6979, 0.8874], ["O", 0.7407, 0.8191, 0.4839], ["O", 0.9738, 0.457, 0.2443], ["O", 0.1874, 0.1004, 0.1066], ["O", 0.3348, 0.83, 0.0199], ["O", 0.819, 0.7146, 0.0594], ["O", 0.3809, 0.8785, 0.4546]]}, "run_times": ["r²SCAN and HSE06 on the channel's crystal in our DFT code (8 atoms): 8 s on 16 vCPUs (Intel Xeon).", "melt and quench of the insulator on the channel with PET-MAD, 10 runs (284 atoms): 1,084 to 2,249 s each on 16 vCPUs (AMD EPYC).", "r²SCAN relaxation of the stack in our DFT code, 10 runs (380 atoms): 243 to 581 s each on 16 vCPUs (Intel Xeon).", "melt, quench and vibrations of the glass with PET-MAD, on its energy's gradient, 6 runs (110 atoms): 4,054 to 4,277 s each on 4 vCPUs (AMD EPYC).", "r²SCAN relaxation of the glass in our DFT code, 6 runs (110 atoms): 140 to 361 s each on 16 vCPUs (AMD EPYC, Intel Xeon).", "levels of the glass in our DFT code, once with HSE06 and twice with dielectric-dependent PBE0, 6 runs (110 atoms): 184 to 586 s each on 16 vCPUs (AMD EPYC, Intel Xeon)."]}